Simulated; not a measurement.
{"formula": "Ba4MnTaO8", "space_group": "Cmmm", "property": "dielectric response", "method": {"name": "r²SCAN+U (U = 1.7 eV on Mn) finite displacements for the vibrations and the Born charges, by forces and Berry phases, and HSE06 perturbation theory for the electronic permittivity, at 0 K, in its magnetic order and averaged over that order's domains", "program": "dft", "known_error": "In our tests of this method on magnetic insulators in which HSE06 gave a value, most of them with a U, the electronic permittivity was typically 5% from the measured one (12 crystals, whose mean errors reached 10%), and the static one typically 7% (15, many measured at room temperature, whose mean errors reached 21%)."}, "notes": ["Perturbation theory here doesn't take r²SCAN with spin, so the electronic permittivity is HSE06's, on the same structure.", "The indices and the reflectance, at normal incidence, hold well below the gap and above the vibrations, and the polarisability is by Clausius and Mossotti's relation. A single permittivity is a mean over directions, and the single index and the reflectance follow from the mean electronic permittivity. The principal indices are listed lowest first, and the birefringence is their spread.", "Tensors have x along a and y in the plane of a and b, and a Born tensor is that of the atom at its site's listed position, with a row for each direction of the field. An element's sites are numbered in the structure's order.", "The listed frequencies are harmonic, at Γ and transverse, with each degenerate set given once. Stability away from Γ wasn't calculated.", "The values leave out spin–orbit coupling.", "The remaining notes are on the crystal's structure and ground state.", "In our tests on oxides, the gap in r²SCAN with a U missed measured ones by 0.5 eV on average, and was about as often too wide as too narrow.", "r²SCAN+U can choose the wrong magnetic order, or give one to a crystal that really has none."], "caution": "Some of these results are doubtful; see the notes after them.", "values": {"static_permittivity": 20.0, "electronic_permittivity": 4.14, "ionic_permittivity": 15.9, "refractive_index": 2.04, "principal_refractive_indices": [2.015, 2.017, 2.074], "birefringence": 0.06, "reflectance_below_the_gap": 0.116, "electronic_polarisability_Å3_per_formula_unit": 27.1, "static_permittivity_tensor": [[22.1, 0, 0], [0, 15.8, 0], [0, 0, 22.1]], "electronic_permittivity_tensor": [[4.07, 0, 0], [0, 4.3, 0], [0, 0, 4.06]], "born_charges_e": [{"site": "Ba1", "mean": 2.74, "tensor": [[2.49, 0, 0], [0, 2.95, 0], [0, 0, 2.78]]}, {"site": "Ba2", "mean": 2.72, "tensor": [[2.77, 0, 0], [0, 2.91, 0], [0, 0, 2.49]]}, {"site": "Mn", "mean": 3.47, "tensor": [[3.49, 0, 0], [0, 3.44, 0], [0, 0, 3.49]]}, {"site": "Ta", "mean": 6.42, "tensor": [[6.76, 0, 0], [0, 5.76, 0], [0, 0, 6.73]]}, {"site": "O1", "mean": -2.49, "tensor": [[-2.02, 0, 0], [0, -3.44, 0], [0, 0, -2.01]]}, {"site": "O2", "mean": -2.62, "tensor": [[-1.97, 0, 0], [0, -3.89, 0], [0, 0, -2.0]]}, {"site": "O3", "mean": -2.65, "tensor": [[-3.19, 0, -1.06], [0, -1.56, 0], [-1.06, 0, -3.18]]}], "infrared_active_frequencies_cm-1": [84, 105, 106, 134, 134, 156, 186, 198, 212, 233, 234, 263, 265, 332, 339, 373, 432, 472, 532, 533], "permittivity_that_each_adds": [0.06, 0.04, 0.02, 2.38, 2.26, 1.25, 0.19, 0.11, 0.89, 0.7, 0.91, 2.54, 2.35, 0.01, 0.0, 1.0, 0.57, 0.12, 0.25, 0.25], "other_optical_frequencies_cm-1": [88, 89, 104, 109, 128, 142, 157, 175, 180, 249, 250, 300, 389, 390, 425, 465, 468, 557, 765], "highest_polar_longitudinal_frequency_cm-1": 635}, "structure": {"cell": {"a": 5.821, "b": 13.144, "c": 5.808}, "sites": [["Ba", "4i", 0, 0.3541, 0], ["Ba", "4j", 0, 0.1431, 0.5], ["Mn", "2a", 0, 0, 0], ["Ta", "2c", 0.5, 0, 0.5], ["O", "4i", 0, 0.1477, 0], ["O", "4j", 0, 0.3464, 0.5], ["O", "8o", 0.2592, 0, 0.2582]], "relaxed_in": "r²SCAN+U (U = 1.7 eV on Mn)", "starting_structure": "a calculated one, made by putting other elements into a structure from the Materials Project or the Crystallography Open Database and relaxing it with the learned potential PET-OMat"}, "ground_state": {"method": "r²SCAN+U", "program": "dft", "energy_above_hull_meV_per_atom": 0, "magnetic_order": "antiferromagnetic"}, "notes_on_the_results": {"notes": ["Of the 15.9 that the ions add to the mean permittivity, 2.54 comes from the vibration at 263 cm⁻¹ (kinetic energy 79% O and 12% Ta), 2.38 from that at 134 cm⁻¹ (48% Ba, 25% O and 19% Ta) and 2.35 from that at 265 cm⁻¹ (81% O and 13% Ta). The polar vibrations' mean frequency, weighted by what each adds and taken over inverse squares, is 187 cm⁻¹.", "The lowest optical vibration's kinetic energy is 87% Ba and 12% Ta, and the highest one's 100% O.", "Where the gap without exact exchange is narrow or closed, as it is here, HSE06's electronic permittivity can be far off.", "The structure's symmetry forbids piezoelectricity.", "For comparison, the crystal was relaxed again and calculated wholly in PBEsol, with a U of 3.9 eV on Mn. Its volume there is 2.1% smaller. Its gap on the k-mesh is then 1.01 eV. That gives a mean electronic permittivity of 4.97 and a static one of 21.7, with the lowest vibration at 82 cm⁻¹. That relaxation, and any run in PBEsol with phonons or Berry phases, count in this record's times, but not in its values."]}, "run_times": {"this_property": ["r²SCAN+U finite-difference Γ-point phonons with their ground state (28 atoms, 36 k-points, spin-polarised): 11 min on 16 vCPUs (AMD EPYC).", "r²SCAN+U single point with Berry-phase polarisation, 27 runs (28 atoms, 4×4×4 k-mesh, spin-polarised): 22 to 92 s each on 16 vCPUs, summing to 22 min.", "HSE06 single point (28 atoms, 12 k-points, spin-polarised): 4.3 min on 16 vCPUs (AMD EPYC).", "HSE06 DFPT permittivity and Born charges with their ground state (28 atoms, 12 k-points, further k-points of its own for the field's response, spin-polarised): 6.7 min on 32 vCPUs (AMD EPYC).", "PBEsol+U single point, 2 runs (28 atoms, 24 k-points, spin-polarised): 27 to 30 s each on 4 vCPUs (AMD EPYC).", "PBEsol+U single point (28 atoms, 96 k-points, spin-polarised): 23 s on 16 vCPUs (AMD EPYC).", "PBEsol+U search for the lowest filling of the orbitals (28 atoms, 9 k-points, spin-polarised, light settings): 12 s on 4 vCPUs (AMD EPYC).", "PBEsol+U relaxation (28 atoms, 24 k-points, spin-polarised, 5 steps): 21 s on 16 vCPUs (AMD EPYC).", "PBEsol+U single point with band energies, 2 runs (28 atoms, 96 k-points, spin-polarised): 24 s (bands at 10 k-points) and 28 s (bands at 67 k-points) on 16 vCPUs (AMD EPYC).", "PBEsol+U DFPT Γ-point phonons, permittivity and Born charges with their ground state (28 atoms, 60 k-points, further k-points of its own for the field's response, spin-polarised): 5.7 min on 16 vCPUs (AMD EPYC).", "Together these used 16 vCPU-hours."]}}